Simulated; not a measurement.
{"formula": "Ba8Ga10O5(BO3)12", "space_group": "P-1", "property": "electric field gradients and quadrupole couplings", "method": {"name": "r²SCAN", "program": "dft", "known_error": "In our tests on 74 crystals, 83 quadrupole couplings of various elements lay typically 10% from the measured ones, and within 25% four times in five, though small ones can be far off."}, "notes": ["The gradients are for atoms at rest. Vzz is the tensor's principal value of largest size. A coupling is the size of eQVzz/h, for the isotope's tabulated quadrupole moment Q (Stone, IAEA, INDC(NDS)-0833, 2021). A site's number counts its element's sites in the structure's order.", "The remaining notes are on the crystal's structure and ground state.", "The gap in r²SCAN is typically 20 to 30% too narrow, by our tests."], "caution": "Some of these results are doubtful; see the notes after them.", "values": {"sites": {"Ba1": {"Vzz_1e21_V_per_m2": 9.13, "asymmetry": 0.92, "isotope": "137Ba", "quadrupole_coupling_size_MHz": 52.1, "highest_NQR_line_MHz": 29.5}, "Ba2": {"Vzz_1e21_V_per_m2": 7.75, "asymmetry": 0.93, "isotope": "137Ba", "quadrupole_coupling_size_MHz": 44.2, "highest_NQR_line_MHz": 25.1}, "Ba3": {"Vzz_1e21_V_per_m2": -11.5, "asymmetry": 0.74, "isotope": "137Ba", "quadrupole_coupling_size_MHz": 65.4, "highest_NQR_line_MHz": 35.6}, "Ba4": {"Vzz_1e21_V_per_m2": -9.99, "asymmetry": 0.74, "isotope": "137Ba", "quadrupole_coupling_size_MHz": 57.0, "highest_NQR_line_MHz": 31.0}, "Ga1": {"Vzz_1e21_V_per_m2": 4.44, "asymmetry": 0.32, "Vzz_axis": "at 74° to its shortest bond (to O)", "isotope": "69Ga", "quadrupole_coupling_size_MHz": 18.4, "highest_NQR_line_MHz": 9.34}, "Ga2": {"Vzz_1e21_V_per_m2": 4.71, "asymmetry": 0.7, "Vzz_axis": "at 82° to its shortest bond (to O)", "isotope": "69Ga", "quadrupole_coupling_size_MHz": 19.5, "highest_NQR_line_MHz": 10.5}, "Ga3": {"Vzz_1e21_V_per_m2": 3.15, "asymmetry": 0.65, "Vzz_axis": "towards a neighbouring O", "isotope": "69Ga", "quadrupole_coupling_size_MHz": 13.0, "highest_NQR_line_MHz": 6.96}, "Ga4": {"Vzz_1e21_V_per_m2": -3.76, "asymmetry": 0.5, "Vzz_axis": "at 19° to its shortest bond (to O)", "isotope": "69Ga", "quadrupole_coupling_size_MHz": 15.6, "highest_NQR_line_MHz": 8.1}, "Ga5": {"Vzz_1e21_V_per_m2": 3.57, "asymmetry": 0.96, "Vzz_axis": "towards a neighbouring O", "isotope": "69Ga", "quadrupole_coupling_size_MHz": 14.8, "highest_NQR_line_MHz": 8.45}, "B1": {"Vzz_1e21_V_per_m2": 2.66, "asymmetry": 0.02, "isotope": "11B", "quadrupole_coupling_size_MHz": 2.61, "highest_NQR_line_MHz": 1.31}, "B2": {"Vzz_1e21_V_per_m2": 2.66, "asymmetry": 0.21, "isotope": "11B", "quadrupole_coupling_size_MHz": 2.61, "highest_NQR_line_MHz": 1.31}, "B3": {"Vzz_1e21_V_per_m2": 2.61, "asymmetry": 0.12, "isotope": "11B", "quadrupole_coupling_size_MHz": 2.56, "highest_NQR_line_MHz": 1.28}, "B4": {"Vzz_1e21_V_per_m2": 2.63, "asymmetry": 0.2, "isotope": "11B", "quadrupole_coupling_size_MHz": 2.58, "highest_NQR_line_MHz": 1.3}, "B5": {"Vzz_1e21_V_per_m2": 2.65, "asymmetry": 0.34, "isotope": "11B", "quadrupole_coupling_size_MHz": 2.6, "highest_NQR_line_MHz": 1.32}, "B6": {"Vzz_1e21_V_per_m2": 2.64, "asymmetry": 0.32, "isotope": "11B", "quadrupole_coupling_size_MHz": 2.59, "highest_NQR_line_MHz": 1.32}, "O1": {"Vzz_1e21_V_per_m2": 10.9, "asymmetry": 0.16, "isotope": "17O", "quadrupole_coupling_size_MHz": 6.77, "highest_NQR_line_MHz": 2.02}, "O2": {"Vzz_1e21_V_per_m2": 8.21, "asymmetry": 0.7, "isotope": "17O", "quadrupole_coupling_size_MHz": 5.08, "highest_NQR_line_MHz": 1.41}, "O3": {"Vzz_1e21_V_per_m2": 7.77, "asymmetry": 0.53, "isotope": "17O", "quadrupole_coupling_size_MHz": 4.81, "highest_NQR_line_MHz": 1.38}, "O4": {"Vzz_1e21_V_per_m2": 7.82, "asymmetry": 0.22, "isotope": "17O", "quadrupole_coupling_size_MHz": 4.84, "highest_NQR_line_MHz": 1.44}, "O5": {"Vzz_1e21_V_per_m2": 7.5, "asymmetry": 0.25, "isotope": "17O", "quadrupole_coupling_size_MHz": 4.64, "highest_NQR_line_MHz": 1.38}, "O6": {"Vzz_1e21_V_per_m2": 7.81, "asymmetry": 0.73, "isotope": "17O", "quadrupole_coupling_size_MHz": 4.84, "highest_NQR_line_MHz": 1.34}, "O7": {"Vzz_1e21_V_per_m2": 7.49, "asymmetry": 0.72, "isotope": "17O", "quadrupole_coupling_size_MHz": 4.64, "highest_NQR_line_MHz": 1.29}, "O8": {"Vzz_1e21_V_per_m2": -8.35, "asymmetry": 0.89, "isotope": "17O", "quadrupole_coupling_size_MHz": 5.17, "highest_NQR_line_MHz": 1.39}, "O9": {"Vzz_1e21_V_per_m2": -7.55, "asymmetry": 0.85, "isotope": "17O", "quadrupole_coupling_size_MHz": 4.67, "highest_NQR_line_MHz": 1.27}, "O10": {"Vzz_1e21_V_per_m2": -7.72, "asymmetry": 0.94, "isotope": "17O", "quadrupole_coupling_size_MHz": 4.78, "highest_NQR_line_MHz": 1.28}, "O11": {"Vzz_1e21_V_per_m2": -8.12, "asymmetry": 0.92, "isotope": "17O", "quadrupole_coupling_size_MHz": 5.03, "highest_NQR_line_MHz": 1.35}, "O12": {"Vzz_1e21_V_per_m2": 7.8, "asymmetry": 0.91, "isotope": "17O", "quadrupole_coupling_size_MHz": 4.83, "highest_NQR_line_MHz": 1.3}, "O13": {"Vzz_1e21_V_per_m2": 7.15, "asymmetry": 0.27, "isotope": "17O", "quadrupole_coupling_size_MHz": 4.43, "highest_NQR_line_MHz": 1.31}, "O14": {"Vzz_1e21_V_per_m2": 7.91, "asymmetry": 0.22, "isotope": "17O", "quadrupole_coupling_size_MHz": 4.9, "highest_NQR_line_MHz": 1.45}, "O15": {"Vzz_1e21_V_per_m2": 7.51, "asymmetry": 0.35, "isotope": "17O", "quadrupole_coupling_size_MHz": 4.65, "highest_NQR_line_MHz": 1.36}, "O16": {"Vzz_1e21_V_per_m2": 7.57, "asymmetry": 0.13, "isotope": "17O", "quadrupole_coupling_size_MHz": 4.68, "highest_NQR_line_MHz": 1.4}, "O17": {"Vzz_1e21_V_per_m2": -7.62, "asymmetry": 0.72, "isotope": "17O", "quadrupole_coupling_size_MHz": 4.72, "highest_NQR_line_MHz": 1.31}, "O18": {"Vzz_1e21_V_per_m2": -6.63, "asymmetry": 0.25, "isotope": "17O", "quadrupole_coupling_size_MHz": 4.1, "highest_NQR_line_MHz": 1.22}, "O19": {"Vzz_1e21_V_per_m2": -6.54, "asymmetry": 0.28, "isotope": "17O", "quadrupole_coupling_size_MHz": 4.05, "highest_NQR_line_MHz": 1.2}, "O20": {"Vzz_1e21_V_per_m2": 7.03, "asymmetry": 0.28, "isotope": "17O", "quadrupole_coupling_size_MHz": 4.35, "highest_NQR_line_MHz": 1.29}, "O21": {"Vzz_1e21_V_per_m2": 7.92, "asymmetry": 0.61, "isotope": "17O", "quadrupole_coupling_size_MHz": 4.9, "highest_NQR_line_MHz": 1.38}}}, "structure": {"cell": {"a": 9.346, "b": 9.89, "c": 11.21, "alpha": 76.39, "beta": 73.41, "gamma": 77.91}, "sites": [["Ba", "2i", 0.2746, 0.4569, 0.8537], ["Ba", "2i", 0.2942, 0.0748, 0.4475], ["Ba", "2i", 0.2963, 0.557, 0.4406], ["Ba", "2i", 0.301, 0.9243, 0.8475], ["Ga", "2i", 0.0494, 0.1652, 0.0102], ["Ga", "2i", 0.0791, 0.2884, 0.7049], ["Ga", "2i", 0.0828, 0.7845, 0.6982], ["Ga", "2i", 0.373, 0.8658, 0.2046], ["Ga", "2i", 0.3955, 0.3678, 0.1858], ["B", "2i", 0.0627, 0.9284, 0.3346], ["B", "2i", 0.0673, 0.4298, 0.3396], ["B", "2i", 0.3198, 0.1519, 0.0939], ["B", "2i", 0.3835, 0.6593, 0.0615], ["B", "2i", 0.4004, 0.2142, 0.6541], ["B", "2i", 0.4023, 0.7167, 0.6439], ["O", "1a", 0, 0, 0], ["O", "2i", 0.0458, 0.5656, 0.3617], ["O", "2i", 0.0517, 0.0643, 0.3509], ["O", "2i", 0.0609, 0.6211, 0.6593], ["O", "2i", 0.0631, 0.1179, 0.672], ["O", "2i", 0.0681, 0.2977, 0.8661], ["O", "2i", 0.0856, 0.7533, 0.8641], ["O", "2i", 0.199, 0.8418, 0.3327], ["O", "2i", 0.2075, 0.3523, 0.3274], ["O", "2i", 0.2472, 0.1057, 0.0247], ["O", "2i", 0.2791, 0.312, 0.6223], ["O", "2i", 0.2799, 0.8196, 0.6206], ["O", "2i", 0.3169, 0.2931, 0.0843], ["O", "2i", 0.3685, 0.8001, 0.0683], ["O", "2i", 0.3824, 0.5609, 0.1714], ["O", "2i", 0.3978, 0.0529, 0.173], ["O", "2i", 0.3993, 0.6303, 0.9448], ["O", "2i", 0.4186, 0.5854, 0.6234], ["O", "2i", 0.4367, 0.0868, 0.6222], ["O", "2i", 0.4774, 0.2544, 0.7272], ["O", "2i", 0.4995, 0.2446, 0.3017]], "relaxed_in": "r²SCAN", "starting_structure": "a guess, made by putting other elements into another crystal's structure, and relaxing or resizing it with learned potentials"}, "ground_state": {"method": "r²SCAN", "program": "dft", "energy_above_hull_meV_per_atom": 0, "magnetic_order": "none"}, "notes_on_the_results": {"notes": ["By Löwdin's projections, Ga1's p orbital along the axis of Vzz holds 0.41 electrons, and the two across it 0.44 each on average; Ga2's p orbital along the axis of Vzz holds 0.39 electrons, and the two across it 0.42 each on average; Ga4's p orbital along the axis of Vzz holds 0.42 electrons, and the two across it 0.39 each on average. These counts move charge from anions to cations, so they compare only between sites with like neighbours, and to about 0.03 electron. In our tests an imbalance of under 0.2 electron followed the gradient poorly.", "Where the asymmetry is near 1, Vzz's sign and axis say little."]}, "run_times": {"this_property": ["r²SCAN single point with electric field gradients (71 atoms, 45 k-points): 87 s on 16 vCPUs (Intel Xeon).", "r²SCAN single point (71 atoms, 45 k-points): 62 s on 16 vCPUs (AMD EPYC).", "Together these used 40 vCPU-minutes."]}}